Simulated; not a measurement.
{"formula": "MgPtSb", "space_group": "F-43m", "property": "surface energy and work function", "of": {"face": "(1 1 0)", "termination": "MgPtSb, with MgPtSb at 2.23 Å beneath it as cut"}, "method": {"name": "r²SCAN on a slab", "program": "dft", "known_error": "In our r²SCAN tests, work functions were 0.2 eV too low on average and up to 0.7 (37 faces of 16 crystals), and five elements' mean surface energies within 21% of measurement; compounds' are untested."}, "notes": ["The surface stress is rough: in our test on one face of a metal, it went from 0.8 to 1.9 N/m with the mesh and the thickness.", "The cut breaks 14.3 Mg–Sb (3.15 Å), 7.1 Mg–Pt (2.72 Å) and 7.1 Pt–Sb (2.72 Å) bonds per nm², for the two new faces together.", "The slab is bare and stoichiometric. A learned potential (PET-OMat) chose its cut and starting positions, from which r²SCAN relaxed it. A reconstruction may have been missed, and no other thickness was tried.", "The values leave out spin–orbit coupling."], "values": {"surface_energy_J_per_m2": 0.99, "work_function_eV": 4.41, "tensile_surface_stress_averaged_over_directions_N_per_m": 0.6, "outer_atoms_move_out_from_slab_middle_A": {"Mg": -0.12, "Pt": -0.2, "Sb": 0.1}}, "structure": {"cell": {"a": 6.293}, "sites": [["Mg", "4a", 0, 0, 0], ["Pt", "4c", 0.25, 0.25, 0.25], ["Sb", "4b", 0.5, 0.5, 0.5]], "relaxed_in": "r²SCAN", "starting_structure": "a calculated one from the Materials Project", "slab": {"atoms": 21, "thickness_A": 15.6, "surface_cell": {"a": 4.45, "b": 6.29, "gamma": 90.0}}}, "ground_state": {"method": "r²SCAN", "program": "dft", "energy_above_hull_meV_per_atom": 0, "magnetic_order": "none"}, "run_times": {"this_property": ["The learned potential PET-OMat, first guess at the structure, which DFT may not use (3 atoms): 8 s on 4 vCPUs (AMD EPYC).", "The learned potential PET-OMat, screening and relaxations of candidate slabs, 3 runs (at most 112 atoms): from 27 s (1 face) to 1.8 min (7 faces) on 16 vCPUs (AMD EPYC), summing to 2.7 min.", "r²SCAN relaxation in a fixed cell, 4 runs (cell with vacuum): from 12 s (12 atoms, 81 k-points, 5 steps) to 45 s (30 atoms, 36 k-points, 4 steps) on 16 vCPUs (AMD EPYC), summing to 1.9 min.", "r²SCAN single point, 5 runs: from 19 s (12 atoms, 169 k-points, cell with vacuum) to 73 s (3 atoms, 3,510 k-points) on 4 vCPUs (AMD EPYC), summing to 3.6 min.", "r²SCAN single point, 3 runs (cell with vacuum): from 19 s (15 atoms, 169 k-points) to 42 s (30 atoms, 81 k-points) on 16 vCPUs (AMD EPYC), summing to 1.7 min.", "Together these used 1.9 vCPU-hours.", "These runs were for 4 cuts of its faces together."]}}